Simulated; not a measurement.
{"formula": "Ba2LaAg5S6", "space_group": "C2/m", "property": "self-trapping of a carrier as a small polaron", "of": {"carrier": "electron"}, "method": {"name": "r²SCAN supercell at one k-point, searched from several distortions in PBEsol, with the carrier's self-interaction avoided by taking its energy from an orbital of the distorted, neutral cell and its forces from a run with a twentieth of it, and corrected for the cell's size", "program": "VASP 6.6.1, with our DFT code for the permittivities, and pydefect 0.10.1 for the correction", "known_error": "In 34 cases in oxides and halides, of which only three were free holes, it agreed with measurement on whether a carrier traps itself."}, "notes": ["Only a few of the crystal's bonds and sites were distorted, so a trap elsewhere isn't ruled out.", "The remaining notes are on the crystal's structure and ground state.", "r²SCAN puts Cu's and Ag's filled d levels too high, so such a compound's gap is typically 0.6 to 1.1 eV too narrow, and can close."], "structure": {"cell": {"a": 14.033, "b": 4.266, "c": 11.261, "beta": 94.75}, "sites": [["Ag", "2a", 0, 0, 0], ["Ag", "4i", 0.0195, 0, 0.2533], ["Ag", "4i", 0.3563, 0, 0.0358], ["Ba", "4i", 0.251, 0, 0.709], ["La", "2d", 0, 0.5, 0.5], ["S", "4i", 0.1322, 0, 0.4477], ["S", "4i", 0.1581, 0, 0.0996], ["S", "4i", 0.414, 0, 0.2574]], "relaxed_in": "r²SCAN", "starting_structure": "a measured one from the Crystallography Open Database"}, "values": {"trapping_energy_eV": 0.0}, "ground_state": {"method": "r²SCAN", "program": "our DFT code", "energy_above_hull_meV_per_atom": 0, "magnetic_order": "none"}, "notes_on_the_results": {"notes": ["The supercell has 56 atoms, and its images lie 9.5 Å apart. In that cell, at one mean-value k-point, away from Γ, VASP relaxed five starting distortions with PBEsol, in which none bound the electron, and then the likeliest of them with r²SCAN. In r²SCAN, at that k-point, the undistorted cell's lowest empty orbital is 53% on La, 25% on Ba, 12% on S and 10% on Ag, counting only what lies within spheres about the atoms, which would miss much of it if it is s-like.", "No self-trapped electron was found. Held on and around one Ag (one with 2 S neighbours), it costs 0.37 eV more than a free electron at the conduction-band bottom, and is on the verge of spreading out. So the trapping energy is given as 0. A large polaron, wider than the cell, isn't ruled out.", "A starting distortion around a single atom was calculated for Ag, La and Ba, and for no other element. A lower state may have been missed, since the starting structures covered two of the three sites of Ag. Much of the conduction-band bottom lies on La, whose 4f levels r²SCAN puts too low, so the result is less certain than usual."]}, "run_times": {"this_property": ["Our DFT code, r²SCAN single point (14 atoms, 36 k-points): 9 s on 4 vCPUs (AMD EPYC 9R45).", "Our DFT code, r²SCAN DFPT Γ-point phonons, permittivity and Born charges with their ground state (14 atoms, 60 k-points, further k-points of its own for the field's response): 69 s on 16 vCPUs (AMD EPYC).", "pydefect, finite-size charge corrections: 7 s on 4 vCPUs (AMD EPYC)."]}}